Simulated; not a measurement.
{"formula": "Cd4SF6", "space_group": "P4_2/nmc", "property": "spin–orbit splittings at the band edges", "method": {"name": "r²SCAN with spin–orbit coupling", "program": "dft", "known_error": "In our tests on 11 semiconductors with no atom heavier than tellurium, r²SCAN's split-off energies were typically 5% under the measured ones (in Carrier and Wei, arXiv:cond-mat/0403409), while its gaps are usually too narrow, and its spin splittings have had only one test against measurement (Sakano et al., arXiv:1205.3005)."}, "notes": ["The bands, and so the gap, were made self-consistent with spin–orbit coupling, with no atom moved.", "The crystal has an inversion, which with time reversal keeps every level twofold, so no band's spins are split.", "The remaining notes are on the crystal's structure and ground state.", "The gap of a halide in r²SCAN is typically 25 to 35% too narrow, by our tests."], "caution": "The crystal's structure or ground state is in some doubt; see the notes after the results.", "values": {"r²SCAN_gap_without_the_coupling_eV": 2.45, "r²SCAN_gap_with_the_coupling_eV": 2.44, "valence_top_at": "Γ", "conduction_bottom_at": "Γ", "valence_spin_splitting_meV": 0, "valence_spin_splitting_coefficient_α_eV_Å": 0, "conduction_spin_splitting_meV": 0, "conduction_spin_splitting_coefficient_α_eV_Å": 0}, "structure": {"origin_choice": 2, "cell": {"a": 7.881, "c": 5.499}, "sites": [["Cd", "8g", 0.25, 0.0151, 0.0147], ["S", "2a", 0.75, 0.25, 0.75], ["F", "4d", 0.25, 0.25, 0.2745], ["F", "8f", 0.5361, 0.4639, 0.25]], "relaxed_in": "r²SCAN", "starting_structure": "a calculated one from the Materials Project"}, "ground_state": {"method": "r²SCAN", "program": "dft", "energy_above_hull_meV_per_atom": 27, "magnetic_order": "none"}, "notes_on_the_results": {"notes": ["Without the coupling, neither edge is a threefold level that lies clear of the other bands, so no split-off energy is given.", "The remaining notes are on the crystal's structure and ground state.", "Another structure of this formula, one from the Materials Project in space group R-3m, lies 6 meV per atom below the crystal."]}, "run_times": {"this_property": ["r²SCAN+SOC single point with band energies (22 atoms, 24 k-points, with a search for the band edges over many further k-points): 30 s on 16 vCPUs (Intel Xeon)."]}}